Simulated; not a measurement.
{"formula": "Sr2Sn2N", "space_group": "P2_1/m", "property": "optical response and colour of a metal", "method": {"name": "r²SCAN+rVV10", "program": "dft", "known_error": "In our tests on 21 metals, its reflectance near 633 nm missed the measured one by 4 percentage points in the median, but by 19 to 28 in copper, TiN and AuAl₂, and in an earlier test by 38 in VN."}, "notes": ["The spectrum is that of independent particles, without local fields or spin–orbit coupling. The free electrons' damping isn't calculated, but taken as 0.1 eV. The transitions between bands are smeared by 0.1 eV, and their lifetimes, which would smooth peaks and dips, are left out.", "A reflectance is a flat surface's at normal incidence, and the colour is that of its mirror reflection in daylight. They and ε are means over polarisations. The film is free-standing and has that mean ε, and the sunlight is AM1.5G. The sphere is far smaller than the wavelength, and a value for a range is a mean over photon energy.", "The lowest plasmon is taken as the first energy at which ε₁ rises through zero with an ε₂ under 2, or under 5 if that zero is sharp. The strongest peak of energy loss can lie far higher."], "structure": {"cell": {"a": 7.206, "b": 4.281, "c": 9.405, "beta": 110.14}, "sites": [["Sr", "2e", 0.1845, 0.25, 0.4611], ["Sr", "2e", 0.2199, 0.25, 0.8567], ["Sn", "2e", 0.5181, 0.25, 0.2918], ["Sn", "2e", 0.7323, 0.25, 0.8385], ["N", "2e", 0.8243, 0.25, 0.3375]], "relaxed_in": "r²SCAN+rVV10", "starting_structure": "a calculated one from the Alexandria database"}, "values": {"unscreened_plasma_energy_of_free_electrons_eV": 2.07, "least_unscreened_plasma_energy_over_polarisations_eV": 0.75, "polarisation_of_plasmon_and_onset": "in the direction in which the crystal conducts best", "lowest_plasmon_eV": 0.76, "interband_onset_eV": null, "width_of_clear_window_above_plasmon_eV": 0.0, "reflectance_percent": {"450 nm": 41, "550 nm": 37, "633 nm": 38, "650 nm": 38}, "permittivity_at_633_nm": {"ε1": 9.7, "ε2": 11}, "interband_ε2": {"0.5 eV": 1.1, "0.75 eV": 3.6, "1 eV": 6.7, "1.25 eV": 6.7, "1.5 eV": 6.7, "2 eV": 10, "3 eV": 11, "5 eV": 6.3}, "colour_CIELAB": {"L*": 68, "a*": 1, "b*": -3, "C*": 4}, "sunlight_absorbed_by_an_opaque_piece_percent": 63, "daylight_through_a_10_nm_film_percent": 37, "width_of_hyperbolic_range_eV": 0.39, "absorption_of_a_small_sphere_in_water_um2_per_um3": {"400 to 700 nm": 12, "700 to 1350 nm": 4.1}, "mean_interband_ε2_from_800_to_2500_nm": 5.2}, "ground_state": {"method": "r²SCAN+rVV10", "program": "dft", "energy_above_hull_meV_per_atom": 89, "magnetic_order": "none"}, "notes_on_the_results": {"notes": ["The free electrons' plasma energy is 2.07 eV (3.1 along b, 1.6 at 5° from a and 0.8 nearly perpendicular to the ab plane). The plasmon is given for light polarised in the direction in which the crystal conducts best. With the transitions between bands, the lowest plasmon lies at 0.76 eV, where that polarisation's ε₁ rises through zero and ε₂, with the free electrons' part, is 3.9. With such a loss a zero counts only if its width is under a fifth of its energy, and this one's width is 0.14 eV, which depends on the assumed damping.", "Up to 8 eV, the mean ε₂ of the transitions between bands has local peaks of 12 at 2.7 eV and 10 at 4.2 eV. For light polarised in the direction in which the crystal conducts best, the ε₂ of the transitions between bands is already over 1 at 0.3 eV, the lowest energy that is looked at, so no onset is given. It is over 1 at the plasmon, so no clear window, in which it would stay under 1, opens there.", "At 633 nm, depending on the polarisation, the reflectance runs from 34 to 42%, a contrast of 7 points by the unrounded values.", "Between 0.5 and 5 eV, a small sphere of it in water absorbs with its most prominent peak at 0.71 eV, where its cross-section for each volume is 6.6 μm² per μm³ and ε is −3.0 + 4.1i for the polarisation that absorbs most. By 5 eV that cross-section has risen further, to 69. The sphere's plasmon needs ε₁ near −3.5 and a small ε₂.", "From 0.3 eV, the lowest energy that is looked at, to 0.69 eV the crystal is hyperbolic: ε₁ is negative for one polarisation and positive for another, and in both larger in size than ε₂. The loss matters least at 0.42 eV, where ε is −40 + 14i along b and 8.9 + 2.0i at 33° from c. Its upper end is set by the negative ε₁, and just beyond it ε is −3.7 + 4.2i along b."]}, "run_times": {"this_property": ["r²SCAN+rVV10 single point with independent-particle optics (10 atoms, 240 k-points, 120-point k-mesh for the optics, 149 bands, k·p interpolation between the k-points): 34 s on 16 vCPUs (AMD EPYC)."]}}